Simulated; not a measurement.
{"formula": "La2Pd3GaSn4", "space_group": "P-4m2", "property": "orbital make-up of the electronic states", "method": {"name": "r²SCAN, with Löwdin's projections of the states", "program": "our DFT code", "known_error": "In our tests on 61 crystals, our DFT code and VASP agreed within 0.05 eV on a centre and 1 point on a share nine times in ten, but another choice of orbitals often changes a share by 10 to 60% of itself, and typically moves a centre by 0.1 eV, or by 0.3 for an early metal's d and 0.7 for a metal's p."}, "notes": ["Our DFT code projects the states on free atoms' orbitals, made orthogonal by Löwdin's method, and our own script averages over energy, so counts and shares are approximate.", "A shell's centre is the mean energy of the middle 80% of its filled states, over all its element's atoms, and its marks are the means around their 10% and 90% points. Its count includes its share of the bonds, so a formally empty shell has one too.", "Energies are from the Fermi level, and states are counted down to −12 eV, or −17 for La 5d, Ga 4s, Ga 4p, Sn 5s and Sn 5p. A shell may have gaps between its marks, so its centre is a mean and needn't be a level. Weight in a distant band can pull a mark far out, and the centre too.", "Densities of states are of both spins, and are converged to about 5%, except beside narrow peaks and in dips. Those at the Fermi level are averaged over about 0.1 eV, so beside a steep edge they take in its tail.", "The rest of the states lies in shells that aren't named, such as most elements' outer s, or in no orbital, as between the atoms. Most metals' empty p shells aren't projected on, so their neighbours' counts and shares take in part of that weight.", "The d shell of La is wide enough to take in part of the neighbours' states, so its weight in the filled states and at the Fermi level can be too high.", "The f shell of La is empty in the free atom, so its count is mixed in from other states, and its weight in the filled states and at the Fermi level depends much on the projection.", "These states are calculated without spin–orbit coupling, which would split Sn 5p."], "structure": {"cell": {"a": 4.542, "c": 11.123}, "sites": [["La", "2g", 0, 0.5, 0.2481], ["Pd", "1a", 0, 0, 0], ["Pd", "2g", 0, 0.5, 0.6299], ["Ga", "1b", 0.5, 0.5, 0], ["Sn", "1c", 0.5, 0.5, 0.5], ["Sn", "1d", 0, 0, 0.5], ["Sn", "2g", 0, 0.5, 0.8639]], "relaxed_in": "r²SCAN", "starting_structure": "a calculated one from the Alexandria database"}, "values": {"filled_shells": {"La 5d": {"electrons_per_atom": 2.1, "centre_eV": -2.28, "lower_mark_eV": -6.8, "upper_mark_eV": -0.4}, "La 4f": {"electrons_per_atom": 0.2, "centre_eV": -1.58, "lower_mark_eV": -4.6, "upper_mark_eV": -0.2}, "Pd 4d": {"electrons_per_atom": 9.3, "centre_eV": -3.44, "lower_mark_eV": -4.7, "upper_mark_eV": -2.0}, "Ga 4s": {"electrons_per_atom": 1.1, "centre_eV": -6.87, "lower_mark_eV": -9.8, "upper_mark_eV": -2.0}, "Ga 4p": {"electrons_per_atom": 2.1, "centre_eV": -3.82, "lower_mark_eV": -8.4, "upper_mark_eV": -1.0}, "Sn 5s": {"electrons_per_atom": 1.3, "centre_eV": -7.82, "lower_mark_eV": -9.8, "upper_mark_eV": -2.6}, "Sn 5p": {"electrons_per_atom": 2.7, "centre_eV": -3.09, "lower_mark_eV": -6.4, "upper_mark_eV": -0.7}}, "states_at_the_fermi_level_per_eV_per_atom": 0.38, "mean_states_per_eV_per_atom_in_ranges_from_the_fermi_level": {"−1.5 to 0 eV": 0.51, "−0.3 to 0 eV": 0.4, "0 to 0.3 eV": 0.41, "0 to 1.5 eV": 0.45}, "shares_at_the_fermi_level_percent": {"Sn 5p": 32, "La 5d": 30, "Pd 4d": 15, "La 4f": 5, "Sn 5s": 5, "Ga 4p": 4, "Ga 4s": 2, "the rest": 6}, "states_at_the_fermi_level_per_eV_per_atom_of_its_element": {"La 5d": 0.58, "La 4f": 0.099, "Pd 4d": 0.19, "Ga 4s": 0.066, "Ga 4p": 0.16, "Sn 5s": 0.048, "Sn 5p": 0.3}}, "ground_state": {"method": "r²SCAN", "program": "our DFT code", "energy_above_hull_meV_per_atom": 26, "magnetic_order": "none"}, "notes_on_the_results": {"notes": ["Within 1.5 eV of the Fermi level the density of states, per eV and atom and averaged over about 0.1 eV, is highest (1.23) at the upper end of that range. Within 1.5 eV of the Fermi level it is lowest (0.25) at +0.80 eV."]}, "run_times": {"this_property": ["Our DFT code, r²SCAN single point with density of states (10 atoms, 256 k-points, 1,350-point k-mesh for the density of states): 41 s on 16 vCPUs (AMD EPYC)."]}}